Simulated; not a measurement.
{"formula": "ScZr2InC", "space_group": "P4/mmm", "property": "plasma frequency and Fermi velocity", "method": {"name": "r²SCAN", "program": "The DFT code and BoltzTraP2 26.3.1", "known_error": "In our tests on 28 metals, its plasma frequencies missed the measured ones by 13% in the median and were mostly too high, most of all in the magnets Fe and FeSn, at 1.7 and 2.6 times the measured."}, "notes": ["BoltzTraP2 interpolated the bands from 201 irreducible k-points. The sums over the Fermi surface are at 300 K, without spin–orbit coupling. The plasma frequency is Drude's, unscreened. All electrons are taken to have one mean free path λ, which isn't calculated. Correlations that make electrons heavier are left out."], "values": {"plasma_frequency_eV": 3.58, "rms_fermi_velocity_1e5_m_per_s": 4.49, "resistivity_times_mean_free_path_1e-16_ohm_m2": 17.3, "lowest_plasma_frequency_eV": 3.48, "highest_plasma_frequency_eV": 3.77, "resistivity_times_mean_free_path_along_best_axis_1e-16_ohm_m2": 15.4, "resistivity_times_mean_free_path_along_worst_axis_1e-16_ohm_m2": 18.5}, "structure": {"cell": {"a": 4.57, "c": 4.524}, "sites": [["Sc", "1a", 0, 0, 0], ["Zr", "2e", 0, 0.5, 0.5], ["In", "1c", 0.5, 0.5, 0], ["C", "1b", 0, 0, 0.5]], "relaxed_in": "r²SCAN", "starting_structure": "a calculated one from the Alexandria database"}, "ground_state": {"method": "r²SCAN", "program": "dft", "energy_above_hull_meV_per_atom": 20, "magnetic_order": "none"}, "notes_on_the_results": {"notes": ["The plasma frequency is 3.48 eV in the ab plane and 3.77 along c, with a root mean square of 3.58. On their own k-mesh, these sums have 0.46 states per eV and atom at the Fermi level.", "The resistivity times λ is 18.5 × 10⁻¹⁶ Ω m² in the ab plane and 15.4 along c, with a harmonic mean of 17.3."]}, "run_times": {"this_property": ["r²SCAN single point with band energies, 3 runs (5 atoms, 432 k-points): from 9 s (bands at 80 k-points) to 18 s (bands at 320 k-points) on 4 vCPUs (AMD EPYC), summing to 39 s.", "BoltzTraP2, band interpolation and Boltzmann transport, 2 runs (5 atoms, 2 bands): 2 s (80 irreducible k-points) and 2 s (201 irreducible k-points) on 4 vCPUs (AMD EPYC).", "Together these used 2.9 vCPU-minutes."]}}